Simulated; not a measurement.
{"formula": "HfZn2", "space_group": "Fd-3m", "property": "relaxed structure and ground state", "method": {"name": "r²SCAN+rVV10", "program": "dft", "spin_orbit_shift_from": {"band gap": "r²SCAN+rVV10+SOC", "formation energy": "r²SCAN+rVV10+SOC"}, "in_general": "The crystal is relaxed with density functional theory in a plane-wave PAW code, using r²SCAN+rVV10, with spin. That is r²SCAN, a meta-GGA functional, with the nonlocal rVV10 term for dispersion forces. DFT starts from a learned potential's guess (PET-MAD or PET-OMat) where that lies near the starting structure, and from the starting structure too where the guess goes far. A few collinear magnetic orders are tried wherever a moment survives, and the relaxation keeps the starting symmetry unless such an order lowers it. All this is at 0 K, for perfectly ordered crystals, without zero-point energy, spin–orbit coupling or a Hubbard U.", "caveats": ["In tests, the formation energies of hafnium's oxides and nitrides differed by up to 0.07 eV per atom between programs that used the same functional."]}, "structure": {"origin_choice": 2, "cell": {"a": 7.257}, "sites": [["Hf", "8a", 0.125, 0.125, 0.125], ["Zn", "16d", 0.5, 0.5, 0.5]], "relaxed_in": "r²SCAN+rVV10", "starting_structure": "a measured one from the Crystallography Open Database", "before_relaxation": {"space_group": "Fd-3m", "origin_choice": 2, "cell": {"a": 7.32}, "sites": [["Hf", "8a", 0.125, 0.125, 0.125], ["Zn", "16d", 0.5, 0.5, 0.5]]}}, "values": {"volume_Å3_per_atom": 15.92, "density_g_per_cm3": 10.75, "formation_energy_eV_per_atom": -0.296, "cohesive_energy_eV_per_atom": 3.65, "band_gap_eV": 0.0, "formation_energy_with_spin_orbit_eV_per_atom": -0.295, "band_gap_with_spin_orbit_eV": 0.0, "magnetic_order": "ferromagnetic", "net_spin_moment_μB_per_formula_unit": 1.03, "largest_atomic_spin_moment_μB": 0.6}, "measured": ["Measured at an unlisted temperature: a = 7.320 Å (Zeitschrift für Naturforschung B 36, 1547, 1981; COD 7221109). The relaxed volume is 2.6% smaller."], "notes_on_the_results": {"notes": ["Relaxed HfZn₂: space group Fd-3m, 6 atoms in the primitive cell, 15.92 Å³ per atom, 10.75 g/cm³", "Neighbours: Hf has 12 Zn at 3.01 Å and 4 Hf at 3.14 Å. Zn has 6 Zn at 2.57 Å and 6 Hf at 3.01 Å [icosahedron].", "Formation energy: −0.296 eV per atom, from hcp Hf (space group P6_3/mmc) and hcp Zn (space group P6_3/mmc).", "Magnetism: ferromagnetic, with a net moment of 1.03 μB per formula unit (μ₀M = 0.251 T). The moments within atomic spheres, whose radii are about 0.4 of each atom's shortest bond and so grow with it, are Hf 0.60 μB.", "This is the lowest state found from seven collinear starts. On the structure relaxed from parallel spins, rougher runs with fewer k-points give the states these energies in meV per Hf, by the share of Hf–Hf pairs that are opposed: parallel, 0; 1/4 at 3.14 Å and 7/12 at 6.02 Å (0.4 μB on Hf), +36; 1/4 at 3.14 Å and 3/4 at 6.02 Å (0.4 μB on Hf), +43; half at 3.14 Å and half at 6.02 Å (0.3 μB on Hf), +62. With each relaxed and with the full k-points, the best other state of short period lies 39 meV per Hf higher. An order that turns over less often, as with two layers up and two down, or unevenly, as with one spin in four, lies closer to parallel spins, at +35 meV per Hf with the full k-points, but isn't counted as the best other state. The list leaves out further states, from +75 up.", "Band gap (r²SCAN+rVV10): none, so it is a metal. The density of states at the Fermi level, averaged over about 0.1 eV, is 0.44 per eV per atom. Its spin polarisation is 5%, in favour of the minority spin.", "In r²SCAN+rVV10 it is a metal with spin–orbit coupling and without it. The coupling raises the density of states at the Fermi level by 0.01 per eV per atom, to 0.45.", "Spin moments in μB with the coupling (and without it, on the same k-mesh), started from the ground state's own along c: Hf 0.60 (0.61), net 1.03 (1.04) per formula unit. Orbital moments aren't counted.", "In r²SCAN+rVV10 the coupling raises the formation energy by 0.001 eV per atom, to −0.295."]}, "run_times": {"this_calculation": ["r²SCAN+rVV10 single point, 7 runs (6 atoms): from 10 s (7×7×7 k-mesh, light settings) to 54 s (1,024 k-points, spin-polarised) on 4 vCPUs (Intel Xeon), summing to 3.5 min.", "r²SCAN+rVV10 single point, 6 runs (spin-polarised): from 8 s (12 atoms, 256 k-points, light settings) to 55 s (24 atoms, 240 k-points) on 16 vCPUs (AMD EPYC), summing to 2.5 min.", "r²SCAN+rVV10 relaxation, 3 runs (spin-polarised): from 29 s (6 atoms, 432 k-points, 4 steps) to 2.6 min (24 atoms, 108 k-points, 6 steps) on 16 vCPUs (AMD EPYC), summing to 4.8 min.", "r²SCAN+rVV10 single point with band energies (6 atoms, 1,024 k-points, bands at 96 k-points, spin-polarised): 25 s on 16 vCPUs (AMD EPYC).", "r²SCAN+rVV10 single point with density of states (6 atoms, 6×6×6 k-mesh, 12×12×12 k-mesh for the density of states, spin-polarised): 37 s on 4 vCPUs (Intel Xeon).", "r²SCAN+rVV10+SOC single point with density of states (6 atoms, 6×6×6 k-mesh, 12×12×12 k-mesh for the density of states): 76 s on 16 vCPUs (Intel Xeon).", "Together these used 2.7 vCPU-hours."]}}